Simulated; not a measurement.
{"series": "the reactions of one N vacancy (at N2, a vacancy of N) in a stack of Si₃N₄ on the polar faces of GaN, by the reagent", "what_changes": "the reagent", "about": "These values are gathered from the members' own records, and the series may have further members that aren't given here. A pair of members is compared in the methods that have both. The methods disagree on it if two put it in opposite orders, each by more than any stated margin, and it's otherwise too close to tell if one is within that margin. Signs are counted likewise. A percentage is null where the mean size is within the margin. Agreement between methods doesn't show that they're right.", "quantities": [{"quantity": "the barrier from the start, in eV", "methods_and_checks": ["Plane-wave PAW DFT, with waves that fade out about a cutoff of 510 eV and end at 561, the one k-point (¼, ¼, ¼) and 0.01 eV of Gaussian smearing. A learned potential proposed each route, and r²SCAN and HSE06 each relaxed its ends and its elastic band, unless a member's note says otherwise. The other hybrids are single points on HSE06's path, and the other functionals on r²SCAN's. Each member has its own lowest route, so the partner atoms can differ, as well as what the series changes. A route has a start and an end. Each is this route's own local minimum, with the reactants or the products side by side, and their lowest form can lie well under it. Against 10 measured activation energies of H₂'s reaction with dangling bonds and of the H's loss, with zero-point terms, HSE06 was 0.35 eV off on average (16% of their size). That missed our marks, but beat predicting no change between like cases. The others' mean misses were: HISS 0.36 eV (17%), r²SCAN 0.39 eV (18%). At the Si and Ge of a channel, its barriers counted from H₂ in the gas were on average 0.33 eV too low (21%), and its energies to free an H atom 0.48 eV too high (18%). Some of the measured barriers count from H₂ dissolved in the oxide, which could move that first error by 0.1 eV (6%) either way. Those are all in Si, SiGe, SiC or SiO₂, and no other material's, passivant's or step's energy was checked."], "members": [{"member": "H that leaves", "note": "The step is H in the N vacancy → the vacancy + H on a nearby anion, in a cell of charge +2.", "HSE06": 1.85, "HISS": 2.13, "r²SCAN": 1.8}, {"member": "H₂", "note": "The step is the N vacancy + H₂ → 2 H on its cations, in a cell of charge +1. In HSE06 and r²SCAN the start's H₂ is stretched, so it is bound to the site and not free. In r²SCAN the start lies under 0.03 eV below the top, and so is hardly a minimum.", "HSE06": 0.04, "HISS": 0.06, "r²SCAN": 0.01}], "agreement": {"margin": 0.05, "all methods": {"on_each_member's_sign": {"agree": 1, "disagree": 0, "too_close_to_tell": 1}, "on_each_pair's_order": {"agree": 1, "disagree": 0}}, "HISS against HSE06": {"on_each_member's_sign": {"agree": 1, "disagree": 0, "too_close_to_tell": 1}, "on_each_pair's_order": {"agree": 1, "disagree": 0}, "mean_difference": 0.15, "mean_absolute_difference_as_percent_of_the_mean_size": 15.9, "mean_absolute_difference_in_changes_between_members_as_percent_of_their_mean_size": 14.4}, "r²SCAN against HSE06": {"on_each_member's_sign": {"agree": 1, "disagree": 0, "too_close_to_tell": 1}, "on_each_pair's_order": {"agree": 1, "disagree": 0}, "mean_difference": -0.04, "mean_absolute_difference_as_percent_of_the_mean_size": 4.2, "mean_absolute_difference_in_changes_between_members_as_percent_of_their_mean_size": 1.1}}}, {"quantity": "the reverse barrier, in eV", "methods_and_checks": ["Plane-wave PAW DFT, with waves that fade out about a cutoff of 510 eV and end at 561, the one k-point (¼, ¼, ¼) and 0.01 eV of Gaussian smearing. A learned potential proposed each route, and r²SCAN and HSE06 each relaxed its ends and its elastic band, unless a member's note says otherwise. The other hybrids are single points on HSE06's path, and the other functionals on r²SCAN's. Each member has its own lowest route, so the partner atoms can differ, as well as what the series changes. A route has a start and an end. Each is this route's own local minimum, with the reactants or the products side by side, and their lowest form can lie well under it. Against 10 measured activation energies of H₂'s reaction with dangling bonds and of the H's loss, with zero-point terms, HSE06 was 0.35 eV off on average (16% of their size). That missed our marks, but beat predicting no change between like cases. The others' mean misses were: HISS 0.36 eV (17%), r²SCAN 0.39 eV (18%). At the Si and Ge of a channel, its barriers counted from H₂ in the gas were on average 0.33 eV too low (21%), and its energies to free an H atom 0.48 eV too high (18%). Some of the measured barriers count from H₂ dissolved in the oxide, which could move that first error by 0.1 eV (6%) either way. Those are all in Si, SiGe, SiC or SiO₂, and no other material's, passivant's or step's energy was checked."], "members": [{"member": "H that leaves", "note": "The step is H in the N vacancy → the vacancy + H on a nearby anion, in a cell of charge +2.", "HSE06": 3.59, "HISS": 3.76, "r²SCAN": 3.43}, {"member": "H₂", "note": "The step is the N vacancy + H₂ → 2 H on its cations, in a cell of charge +1. In HSE06 and r²SCAN the start's H₂ is stretched, so it is bound to the site and not free. In r²SCAN the start lies under 0.03 eV below the top, and so is hardly a minimum.", "HSE06": 1.35, "HISS": 1.56, "r²SCAN": 1.34}], "agreement": {"margin": 0.05, "all methods": {"on_each_member's_sign": {"agree": 2, "disagree": 0}, "on_each_pair's_order": {"agree": 1, "disagree": 0}}, "HISS against HSE06": {"on_each_member's_sign": {"agree": 2, "disagree": 0}, "on_each_pair's_order": {"agree": 1, "disagree": 0}, "mean_difference": 0.19, "mean_absolute_difference_as_percent_of_the_mean_size": 7.7, "mean_absolute_difference_in_changes_between_members_as_percent_of_their_mean_size": 1.8}, "r²SCAN against HSE06": {"on_each_member's_sign": {"agree": 2, "disagree": 0}, "on_each_pair's_order": {"agree": 1, "disagree": 0}, "mean_difference": -0.085, "mean_absolute_difference_as_percent_of_the_mean_size": 3.4, "mean_absolute_difference_in_changes_between_members_as_percent_of_their_mean_size": 6.7}}}, {"quantity": "the reaction energy, in eV", "methods_and_checks": ["Plane-wave PAW DFT, with waves that fade out about a cutoff of 510 eV and end at 561, the one k-point (¼, ¼, ¼) and 0.01 eV of Gaussian smearing. A learned potential proposed each route, and r²SCAN and HSE06 each relaxed its ends and its elastic band, unless a member's note says otherwise. The other hybrids are single points on HSE06's path, and the other functionals on r²SCAN's. Each member has its own lowest route, so the partner atoms can differ, as well as what the series changes. A route has a start and an end. Each is this route's own local minimum, with the reactants or the products side by side, and their lowest form can lie well under it. Against 10 measured activation energies of H₂'s reaction with dangling bonds and of the H's loss, with zero-point terms, HSE06 was 0.35 eV off on average (16% of their size). That missed our marks, but beat predicting no change between like cases. The others' mean misses were: HISS 0.36 eV (17%), r²SCAN 0.39 eV (18%). At the Si and Ge of a channel, its barriers counted from H₂ in the gas were on average 0.33 eV too low (21%), and its energies to free an H atom 0.48 eV too high (18%). Some of the measured barriers count from H₂ dissolved in the oxide, which could move that first error by 0.1 eV (6%) either way. Those are all in Si, SiGe, SiC or SiO₂, and no other material's, passivant's or step's energy was checked."], "members": [{"member": "H that leaves", "note": "The step is H in the N vacancy → the vacancy + H on a nearby anion, in a cell of charge +2.", "HSE06": -1.73, "HISS": -1.63, "r²SCAN": -1.64}, {"member": "H₂", "note": "The step is the N vacancy + H₂ → 2 H on its cations, in a cell of charge +1. In HSE06 and r²SCAN the start's H₂ is stretched, so it is bound to the site and not free. In r²SCAN the start lies under 0.03 eV below the top, and so is hardly a minimum.", "HSE06": -1.31, "HISS": -1.5, "r²SCAN": -1.33}], "agreement": {"margin": 0.05, "all methods": {"on_each_member's_sign": {"agree": 2, "disagree": 0}, "on_each_pair's_order": {"agree": 1, "disagree": 0}}, "HISS against HSE06": {"on_each_member's_sign": {"agree": 2, "disagree": 0}, "on_each_pair's_order": {"agree": 1, "disagree": 0}, "mean_difference": -0.045, "mean_absolute_difference_as_percent_of_the_mean_size": 9.5, "mean_absolute_difference_in_changes_between_members_as_percent_of_their_mean_size": 69.0}, "r²SCAN against HSE06": {"on_each_member's_sign": {"agree": 2, "disagree": 0}, "on_each_pair's_order": {"agree": 1, "disagree": 0}, "mean_difference": 0.035, "mean_absolute_difference_as_percent_of_the_mean_size": 3.6, "mean_absolute_difference_in_changes_between_members_as_percent_of_their_mean_size": 26.2}}}]}